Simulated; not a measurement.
{"formula": "Be2(BO3)(OH)·H2O", "space_group": "P1", "property": "piezoelectric response", "method": {"name": "r²SCAN+rVV10, from the Berry phases and stresses of strained cells, the Born charges and the vibrations at Γ, at 0 K, with the response to a field in r²SCAN", "program": "dft", "known_error": "In our tests of r²SCAN on three crystals like wurtzite, d₃₃ was 2 to 20% from the measured one, and a soft crystal's coefficients, or those whose electrons' and atoms' parts largely cancel, can be much further off."}, "notes": ["The H nuclei's zero-point motion is left out, and can change the response greatly where a hydrogen bond is short or a group of atoms turns easily.", "The coefficients are the independent ones of one domain, in Voigt's notation, with x along a and y in the plane of a and b. e is for a held strain, and d for a free crystal. Both change sign in the inverted crystal.", "The remaining notes are on the crystal's structure and ground state.", "The gap in r²SCAN+rVV10 is typically 20 to 30% too narrow, by our tests."], "structure": {"cell": {"a": 4.413, "b": 4.427, "c": 5.241, "alpha": 91.36, "beta": 91.08, "gamma": 119.84}, "sites": [["Be", "1a", 0, 0, 0], ["Be", "1a", 0.3391, 0.678, 0.2064], ["H", "1a", 0.1253, 0.8639, 0.6099], ["H", "1a", 0.2359, 0.4684, 0.583], ["H", "1a", 0.7478, 0.8681, 0.6072], ["B", "1a", 0.6704, 0.3404, 0.0981], ["O", "1a", 0.3456, 0.6987, 0.5123], ["O", "1a", 0.3617, 0.0321, 0.1011], ["O", "1a", 0.6708, 0.6499, 0.101], ["O", "1a", 0.9797, 0.3398, 0.0917], ["O", "1a", 0.9941, 0.9798, 0.6845]], "relaxed_in": "r²SCAN+rVV10", "starting_structure": "a calculated one from the Open Quantum Materials Database"}, "values": {"largest_longitudinal_e_C_per_m2": 0.66, "largest_longitudinal_d_pC_per_N": 7.2, "largest_shear_d_pC_per_N": 15.2, "size_of_hydrostatic_d_pC_per_N": 5.2, "largest_longitudinal_g_mV_m_per_N": 145, "largest_thickness_coupling_k2_percent": 5.1, "largest_shear_thickness_coupling_k2_percent": 7.6, "largest_clamped_film_e31f_C_per_m2": 0.39, "largest_harvesting_figure_GPa": 2.8, "e_C_per_m2": {"e11": 0.09, "e12": -0.12, "e13": -0.06, "e14": 0.02, "e15": 0.41, "e16": 0.25, "e21": 0.3, "e22": 0.34, "e23": 0.27, "e24": 0.0, "e25": 0.02, "e26": -0.09, "e31": 0.24, "e32": 0.11, "e33": 0.19, "e34": 0.18, "e35": -0.01, "e36": -0.03}, "d_pC_per_N": {"d11": 0.7, "d12": -0.4, "d13": -0.6, "d14": 1.3, "d15": 15.0, "d16": 0.8, "d21": 0.5, "d22": 0.7, "d23": 3.4, "d24": -1.2, "d25": 1.4, "d26": -1.0, "d31": 0.1, "d32": 0.4, "d33": 1.7, "d34": 7.1, "d35": 0.3, "d36": -0.2}}, "ground_state": {"method": "r²SCAN+rVV10", "program": "dft", "energy_above_hull_meV_per_atom": 0, "magnetic_order": "none"}, "notes_on_the_results": {"notes": ["Elastic constants, with the atoms free and no field: C₁₁ = 297, C₁₂ = 76.8, C₁₃ = 35.9, C₂₂ = 272, C₂₃ = 27.1, C₃₃ = 70.8, C₄₄ = 23.8, C₅₅ = 26.9 and C₆₆ = 101 GPa, among others.", "The longitudinal e is largest in size along (x, y, z) = (−0.65, 0.55, 0.53), at +0.66 C/m². Of that, −0.04 comes from the electrons with the atoms held, and +0.70 from the atoms' shifts.", "A plate's most nearly longitudinal thickness vibration has a coupling k² of up to 5.1%, with the plate's normal along (x, y, z) = (−0.17, 0.39, 0.91). Along it, the static permittivity with the cell held is 4.1, and the stiffness against stretching is 90 GPa. A shear thickness vibration's k² is up to 7.6%, with the normal along (x, y, z) = (0.98, 0.19, 0.00). Its motion is along (x, y, z) = (0.01, −0.14, 0.99), with an e of 0.37 C/m² in size and a stiffness at zero field of 25.1 GPa. The static permittivity along that normal is 7.5.", "In a film that its substrate holds in the plane, the transverse coefficient e₃₁,f, which is the charge on its faces for a stretch in the plane, is up to 0.39 C/m² in size, with the film's normal along (x, y, z) = (0.80, −0.15, 0.57). With that normal, e₃₁,f is −0.39 C/m² for a stretch along (x, y, z) = (−0.59, −0.33, 0.74), against −0.07 for one across that. Of the −0.39, −0.01 comes from the electrons with the atoms held, and −0.38 from the atoms' shifts, to which the vibration at 256 cm⁻¹ (87% O and 10% H, by kinetic energy) gives −0.27. The harvesting figure e₃₁,f²/ε is up to 2.8 GPa, with the normal along (x, y, z) = (0.32, 0.94, −0.12), where e₃₁,f is 0.34 C/m² in size and the film's relative permittivity is 4.5.", "In size, the largest longitudinal d is 7.2 pC/N, along (x, y, z) = (0.73, 0.25, 0.63). The largest voltage coefficient g of a plate with electrodes on its faces, which is d over the free crystal's permittivity, both along its normal, is 145 mV m/N, along (x, y, z) = (0.42, 0.42, 0.80). The largest shear coefficient of any cut is 15.2 pC/N in size, with the field along (x, y, z) = (1.00, 0.08, 0.00), and the shear in a plane that contains the field. The hydrostatic coefficient, which is the polarisation that an equal pressure on all sides gives, is 5.2 pC/N in size."]}, "run_times": {"this_property": ["r²SCAN+rVV10 finite-difference Γ-point phonons with their ground state (11 atoms, 120 k-points): 58 s on 16 vCPUs (AMD EPYC).", "r²SCAN DFPT permittivity and Born charges with their ground state (11 atoms, 120 k-points, further k-points of its own for the field's response): 8 s on 16 vCPUs (AMD EPYC).", "r²SCAN+rVV10 single point with Berry-phase polarisation, 13 runs (11 atoms, 180 k-points): 11 to 15 s each on 4 vCPUs (AMD EPYC), summing to 2.8 min.", "Together these used 29 vCPU-minutes."]}}